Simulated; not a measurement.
{"formula": "MgFeIr6", "space_group": "P4/mmm", "property": "electric field gradients and quadrupole couplings", "method": {"name": "r²SCAN", "program": "dft", "known_error": "These runs use the DFT code's usual PAW data, as the ground state did."}, "notes": ["The gradients are for atoms at rest. Vzz is the tensor's principal value of largest size. A coupling is the size of eQVzz/h, for the isotope's tabulated quadrupole moment Q (Stone, IAEA, INDC(NDS)-0833, 2021). A site's number counts its element's sites in the structure's order.", "Spin–orbit coupling is left out, which can move the gradients at and beside Ir. In our tests it moved some heavy elements' by next to nothing, and Bi's in Bi₂Se₃ by over half.", "The remaining notes are on the crystal's structure and ground state.", "r²SCAN puts the magnetic metals Cr, Fe and Co too low in energy beside many of their compounds, so one that has been made can seem unstable, most of all where that element is among its competing phases.", "r²SCAN can give a metal moments that are too large, or that the real one lacks, and can choose the wrong order."], "caution": "Some of these results are doubtful; see the notes after them.", "values": {"sites": {"Mg": {"Vzz_1e21_V_per_m2": 0.16, "asymmetry": 0.16, "isotope": "25Mg", "quadrupole_coupling_size_MHz": 0.787, "highest_NQR_line_MHz": 0.235}, "Fe": {"Vzz_1e21_V_per_m2": -0.66, "asymmetry": 0.03}, "Ir1": {"Vzz_1e21_V_per_m2": -10.0, "asymmetry": 0.03, "Vzz_axis": "along c", "isotope": "191Ir", "quadrupole_coupling_size_MHz": 198, "highest_NQR_line_MHz": 99.0}, "Ir2": {"Vzz_1e21_V_per_m2": -5.27, "asymmetry": 0.12, "Vzz_axis": "along c", "isotope": "191Ir", "quadrupole_coupling_size_MHz": 104, "highest_NQR_line_MHz": 52.1}, "Ir3": {"Vzz_1e21_V_per_m2": -7.97, "asymmetry": 0.13, "Vzz_axis": "at right angles to c", "isotope": "191Ir", "quadrupole_coupling_size_MHz": 157, "highest_NQR_line_MHz": 78.9}}}, "structure": {"cell": {"a": 3.835, "c": 7.681}, "sites": [["Mg", "1a", 0, 0, 0], ["Fe", "1b", 0, 0, 0.5], ["Ir", "1c", 0.5, 0.5, 0], ["Ir", "1d", 0.5, 0.5, 0.5], ["Ir", "4i", 0, 0.5, 0.2571]], "relaxed_in": "r²SCAN", "starting_structure": "a calculated one from the Alexandria database"}, "ground_state": {"method": "r²SCAN", "program": "dft", "energy_above_hull_meV_per_atom": 82, "magnetic_order": "antiferromagnetic"}, "notes_on_the_results": {"notes": ["By Löwdin's projections in the DFT code, Ir1's d orbitals hold 8.11 electrons, and dxy + dx²−y² − (dxz + dyz)/2 − dz² is +0.20, with z along the axis of Vzz; Ir2's d orbitals hold 7.96 electrons, and dxy + dx²−y² − (dxz + dyz)/2 − dz² is +0.12, with z along the axis of Vzz; Ir3's d orbitals hold 8.02 electrons, and dxy + dx²−y² − (dxz + dyz)/2 − dz² is +0.15, with z along the axis of Vzz. These counts move charge from anions to cations, so they compare only between sites with like neighbours, and to about 0.03 electron. A positive imbalance makes Vzz more positive, but uneven p orbitals, which aren't counted, often outweigh it.", "The gradient at Ir1, Ir2 and Ir3 is less sure than the known error says.", "At Mg and Fe, a coarser mesh of k-points may change the gradient by up to a quarter, or by 0.04 × 10²¹ V/m² where it is small.", "The gradients are those of the magnetic state, whose order, uneven filling of the orbitals or slight distortion can give a site a gradient or an asymmetry that the structure's symmetry forbids. Where it makes a site's atoms differ, the largest is given. Vzz runs from −7.97 to −7.44 at Ir3. An NQR line leaves out the hyperfine field of that order, which would split it."]}, "run_times": {"this_property": ["r²SCAN single point with electric field gradients (16 atoms, 792 k-points, spin-polarised): 1.8 min on 16 vCPUs (Intel Xeon).", "r²SCAN single point with electric field gradients on a coarser k-mesh as a check (16 atoms, 400 k-points, spin-polarised): 1.9 min on 16 vCPUs (Intel Xeon).", "r²SCAN single point (16 atoms, 400 k-points, spin-polarised): 61 s on 16 vCPUs (Intel Xeon).", "Together these used 76 vCPU-minutes."]}}